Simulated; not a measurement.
{"formula": "MoMnGaC", "space_group": "P6_3mc", "property": "relaxed structure and formation energy", "method": {"name": "r²SCAN", "program": "dft", "known_error": "On magnetic metals in our tests, it missed measured formation enthalpies by 0.08 eV per atom and volumes by 2% on average. Its competing phases and elements may have used any of our builds. Put on one zero, their energies agreed within 0.13 meV per atom in nine of ten, but about one magnetic run in fifty ended in another state."}, "notes": ["A learned potential took the relaxation's first steps, and DFT finished it. No distortion of lower symmetry was looked for, except any that an order of spins or orbitals brings, so the crystal may be unstable against one.", "The hull is built from a list of measured and predicted phases of these elements, in the same method. Most of those were relaxed by a learned potential and then loosely by DFT, which in a few left the potential's cell as it was.", "In our tests the cohesive energies of 22 transition metals missed by 0.4 eV per atom on average, and a compound carries its elements' errors in proportion.", "The states at the Fermi level are averaged over about 0.1 eV.", "Our list of phases has no other structure of this formula, so none was compared.", "r²SCAN can give a metal moments that are too large, or that the real one lacks, and can choose the wrong order."], "values": {"formation_energy_eV_per_atom": -0.143, "energy_above_hull_meV_per_atom": 54, "cohesive_energy_eV_per_atom": 4.97, "band_gap_eV": 0.0, "states_at_fermi_level_per_eV_per_atom": 0.44, "unenhanced_sommerfeld_coefficient_mJ_per_K2_per_mol_of_atoms": 1.03, "density_g_per_cm3": 7.86, "volume_Å3_per_atom": 12.29, "magnetic_order": "ferromagnetic", "kind_of_order_is_decided_in_this_method": true, "net_moment_μB_per_formula_unit": 2.08, "dimensions_of_bonding": 3, "is_polar": true, "nearest_neighbours_Å": {"Mn–C": 2.0, "Mo–C": 2.11, "Mn–Ga": 2.65}, "neighbours": {"Mo": "3 C at 2.11 Å, 3 Ga at 2.74 Å, 3 Mn at 2.81 Å and 6 Mo at 2.99 Å", "Mn": "3 C at 2.00 Å, 3 Ga at 2.65 Å, 3 Mo at 2.81 Å and 6 Mn at 2.99 Å", "Ga": "3 Mn at 2.65 Å, 3 Mo at 2.74 Å and 6 Ga at 2.99 Å [anticuboctahedron]", "C": "3 Mn at 2.00 Å and 3 Mo at 2.11 Å [CMn₃Mo₃ octahedron, angles 86 to 97°]"}, "lowest_mixture_of_other_formulas": [{"formula": "MoC", "space_group": "P-6m2", "share_of_atoms": 0.5, "formation_energy_eV_per_atom": -0.159, "structure_is_from": "the Materials Project"}, {"formula": "MnGa", "space_group": "P4/mmm", "share_of_atoms": 0.5, "formation_energy_eV_per_atom": -0.236, "structure_is_from": "the Materials Project"}], "energy_above_that_mixture_meV_per_atom": 54}, "structure": {"cell": {"a": 2.993, "c": 12.676}, "sites": [["Mo", "2b", "1/3", "2/3", 0], ["Mn", "2b", "1/3", "2/3", 0.3254], ["Ga", "2b", "1/3", "2/3", 0.6673], ["C", "2a", 0, 0, 0.4042]], "relaxed_in": "r²SCAN", "before_relaxation": {"source": "a calculated one from the Open Quantum Materials Database", "space_group": "P6_3mc", "cell": {"a": 2.997, "c": 12.694}, "sites": [["Mo", "2b", "1/3", "2/3", 0], ["Mn", "2b", "1/3", "2/3", 0.3281], ["Ga", "2b", "1/3", "2/3", 0.6695], ["C", "2a", 0, 0, 0.4028]]}}, "notes_on_the_results": {"notes": ["Through its 3 C, Mo shares edges with 3 Mn, and corners with 6 Mo (Mo–C–Mo 90°) and 3 Mn. Through its 3 C, Mn shares edges with 3 Mo, and corners with 3 Mo and 6 Mn (Mn–C–Mn 97°). That count leaves out Ga.", "The formation energy is relative to bcc Mo, antiferromagnetic δ-Mn (lower in r²SCAN than its usual form), α-Ga and graphite."]}, "run_times": {"relaxation_and_ground_state": ["The learned potential PET-OMat, first guess at the structure, which DFT may not use (8 atoms): 8 s on 4 vCPUs (AMD EPYC).", "r²SCAN single point, 13 runs (8 atoms): from 11 s (507 k-points, light settings) to 31 s (676 k-points, spin-polarised, light settings) on 4 vCPUs (Intel Xeon), summing to 4.0 min.", "r²SCAN single point, 10 runs (spin-polarised): from 9 s (16 atoms, 338 k-points, light settings) to 38 s (32 atoms, 144 k-points, light settings) on 16 vCPUs (Intel Xeon), summing to 3.7 min.", "r²SCAN relaxation, 4 runs (spin-polarised): from 12 s (8 atoms, 507 k-points, 6 steps) to 2.1 min (32 atoms, 108 k-points, 7 steps) on 16 vCPUs (Intel Xeon), summing to 4.1 min.", "r²SCAN single point with band energies (8 atoms, 1,156 k-points, bands at 216 k-points, spin-polarised): 22 s on 16 vCPUs (Intel Xeon).", "r²SCAN single point with band energies (8 atoms, 1,156 k-points, bands at 34 k-points, spin-polarised): 58 s on 4 vCPUs (Intel Xeon).", "Together these used 2.5 vCPU-hours."]}}